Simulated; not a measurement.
{"formula": "Zn2SiO4", "space_group": "R-3", "property": "thermal expansion", "method": {"name": "the quasi-harmonic approximation to first order (Grüneisen's relation), by finite displacements in r²SCAN", "program": "The DFT code for the forces and stresses, with our own scripts for the phonons and their sums", "known_error": "In our test of r²SCAN on 31 insulators without moments, mostly simple and all bonded in three dimensions, the mean coefficient near 300 K was typically 9% from the measured one, and nine in ten were within 20%, while the seven whose axes were compared, all uniaxial, were typically 1 × 10⁻⁶/K off along an axis and 4 at worst, which a crystal that expands more may exceed."}, "notes": ["The phonons are frozen waves at 2 special wavevectors, in supercells of up to 84 atoms, with the crystal pulled and pushed by up to 0.8%.", "The modes and the stiffness are kept as at 0 K, so above 300 K a real crystal's coefficient usually rises further than these do.", "The full quasi-harmonic approximation, which lets the crystal soften as it swells and here, as a simplification, takes each frequency as a straight line in the strain, tends to overshoot in insulators.", "The listed modes are at the volume of 0 K, and their Grüneisen parameters are for pressure from all sides. A single mode's is less sure than a group's, above all at a low frequency.", "Left out are defects, melting and other changes of phase, and any anharmonicity beyond the modes' shift with strain.", "A mean coefficient is over the directions, and at one temperature unless a range is named. The bulk moduli are Reuss's bound. Those at 0 and 300 K are the static lattice's at those temperatures' volumes, so they have only the softening that comes from swelling. The modes are grouped by frequency, and their Grüneisen parameters are weighted by heat capacity. Those, the thermal pressures and any compliances are at the volume of 0 K with zero-point motion, and the mean coefficient is the thermal pressure over three times the modulus there.", "Wavevectors q are in the reciprocal axes of the conventional cell. After ≡ comes the shortest equivalent one.", "The remaining notes are on the crystal's structure and ground state.", "The gap in r²SCAN is typically 20 to 30% too narrow, by our tests."], "structure": {"cell": {"a": 13.942, "c": 9.289}, "sites": [["Zn", "18f", 0.0171, 0.2094, 0.0844], ["Zn", "18f", 0.0222, 0.2145, 0.4183], ["Si", "18f", 0.0155, 0.2114, 0.7504], ["O", "18f", 0.0036, 0.3219, 0.7488], ["O", "18f", 0.077, 0.2057, 0.8965], ["O", "18f", 0.082, 0.2079, 0.6068], ["O", "18f", 0.105, 0.2156, 0.25]], "relaxed_in": "r²SCAN", "starting_structure": "a measured one from the Crystallography Open Database"}, "values": {"mean_linear_expansion_at_300_K_1e-6_per_K": 0.6, "expansion_by_axis_at_300_K_1e-6_per_K": {"a": 0.1, "b": 0.1, "c": 1.4}, "thermal_pressure_by_axis_at_300_K_MPa_per_K": {"a": 0.17, "b": 0.17, "c": 0.37}, "compliances_at_0_K_per_TPa": {"S11 + S12": 4.46, "S13": -1.7, "S33": 5.28}, "mean_linear_expansion_by_temperature_1e-6_per_K": {"100 K": -1.6, "200 K": -0.5, "300 K": 0.6, "400 K": 1.3, "500 K": 1.7, "700 K": 2.2, "1000 K": 2.5, "1300 K": 2.7}, "mean_linear_expansion_from_300_to_1000_K_1e-6_per_K": 2.0, "fully_quasi_harmonic_expansion_at_300_K_1e-6_per_K": 0.5, "mean_gruneisen_parameter_at_300_K": 0.1, "mean_frequency_by_third_of_the_modes_cm-1": {"lowest": 140, "middle": 356, "highest": 771}, "gruneisen_parameter_by_third_of_the_modes": {"lowest": -0.9, "middle": 0.8, "highest": 1.1}, "part_of_mean_expansion_by_third_of_the_modes_1e-6_per_K": {"lowest": -2.4, "middle": 1.8, "highest": 1.1}, "thermal_pressure_at_300_K_MPa_per_K": 0.22, "zero_point_swelling_percent_of_volume": 0.62, "volume_at_300_K_Å3_per_atom": 12.48, "density_at_300_K_g_per_cm3": 4.24, "static_bulk_modulus_GPa": 137, "bulk_modulus_at_0_K_GPa": 135, "bulk_modulus_at_300_K_GPa": 135, "heat_capacity_at_constant_pressure_at_300_K_J_per_K_mol_atoms": 17.6, "specific_heat_at_300_K_J_per_g_K": 0.553, "calculated_wavevectors": [{"at": "q = (1/2, 0, 1/2)", "percent_of_zone": 50.0, "modes_as_cm-1_and_gruneisen_parameter": [[57, -2.4], [59, -2.0], [70, -1.8], [73, -1.3], [89, -1.1], [90, -1.2], [93, -1.6], [95, -1.6], [105, -1.7], [105, -1.5], [106, -1.8], [112, -1.8], [112, -1.4], [113, -2.0], [120, -1.2], [124, -1.1], [128, -1.3], [130, -0.5], [136, -1.0], [136, -0.8], [142, -0.4], [145, 0.6], [151, 0.1], [151, -0.4], [153, 0.4], [157, -1.1], [159, 0.3], [160, -1.1], [166, -0.7], [167, -0.1], [167, -0.5], [169, -0.1], [187, -0.27], [188, -0.18], [192, -0.46], [193, -0.55], [195, -0.51], [199, -0.63], [203, -0.14], [205, -0.31], [207, -0.17], [216, -0.04], [216, -0.03], [219, 0.12], [220, 0.61], [225, 0.46], [226, 0.8], [227, 0.39], [244, 0.75], [249, 0.73], [256, 0.35], [259, 0.69], [262, 0.67], [263, 0.69], [277, 0.12], [278, -0.06], [289, 0.1], [294, 0.04], [297, 0.31], [298, 0.27], [365, 1.67], [369, 1.64], [377, 1.43], [379, 1.68], [381, 1.32], [386, 1.31], [395, 1.49], [395, 1.58], [397, 1.3], [397, 1.24], [403, 1.25], [405, 1.25], [452, 0.56], [454, 0.56], [456, 0.5], [459, 0.55], [467, 0.75], [472, 0.74], [478, 1.72], [478, 1.82], [483, 1.53], [485, 1.61], [497, 1.63], [500, 1.67], [549, 1.31], [549, 1.28], [549, 1.3], [565, 1.29], [571, 1.31], [572, 1.31], [574, 1.1], [576, 1.1], [588, 1.13], [589, 1.12], [595, 1.08], [598, 1.02], [600, 1.11], [604, 1.09], [609, 1.13], [614, 1.09], [621, 1.14], [621, 1.12], [863, 0.93], [863, 0.93], [864, 0.92], [865, 0.92], [866, 0.92], [866, 0.92], [886, 1.0], [888, 1.05], [889, 1.02], [890, 1.02], [897, 1.08], [899, 1.06], [904, 1.01], [913, 0.97], [916, 1.0], [918, 1.01], [920, 1.02], [928, 0.96], [933, 0.99], [947, 0.96], [970, 0.9], [976, 0.92], [984, 0.9], [991, 0.91]]}, {"at": "q = (0, 1/2, 1) ≡ (1/2, 1/2, 0)", "percent_of_zone": 50.0, "modes_as_cm-1_and_gruneisen_parameter": [[44, -4.1], [50, -2.5], [71, -1.2], [74, -1.2], [82, -2.3], [82, -1.9], [91, -1.7], [99, -1.3], [100, -2.1], [101, -1.2], [105, -1.6], [107, -1.2], [110, -0.9], [111, -1.8], [117, -0.9], [119, -1.2], [126, -1.1], [131, -1.3], [133, -0.8], [138, -1.0], [140, -0.2], [143, -0.4], [146, -0.6], [146, -0.7], [148, -0.4], [151, -0.7], [154, -1.4], [159, -1.1], [169, 0.1], [169, -0.8], [175, -0.6], [183, 0.57], [185, -0.75], [186, -0.67], [190, -0.16], [192, -0.36], [199, -0.16], [202, -0.11], [202, -0.71], [206, -0.28], [210, 0.08], [210, 0.76], [216, -0.15], [218, 0.49], [223, 0.47], [225, 0.38], [232, 0.21], [242, 0.33], [249, 0.82], [254, 0.94], [259, -0.02], [260, 0.36], [267, 0.45], [267, 0.35], [277, 0.81], [287, 0.58], [291, 0.14], [292, 0.24], [296, 0.2], [298, 0.18], [364, 1.79], [378, 1.61], [383, 1.43], [383, 1.47], [384, 1.18], [389, 1.56], [389, 1.64], [392, 1.25], [392, 1.38], [392, 1.48], [395, 1.37], [395, 1.2], [451, 0.58], [456, 0.52], [457, 0.48], [460, 1.02], [466, 0.61], [470, 0.61], [472, 1.47], [474, 1.73], [481, 1.58], [486, 1.78], [488, 1.71], [515, 1.51], [547, 1.3], [547, 1.34], [549, 1.31], [564, 1.31], [570, 1.25], [574, 1.16], [577, 1.04], [579, 1.21], [583, 1.12], [591, 1.15], [593, 1.13], [598, 1.17], [601, 1.03], [606, 1.17], [606, 1.07], [617, 1.1], [618, 1.07], [623, 1.09], [863, 0.92], [863, 0.93], [864, 0.94], [865, 0.92], [865, 0.93], [866, 0.92], [887, 1.03], [887, 1.01], [890, 1.06], [894, 0.99], [895, 1.05], [898, 1.02], [905, 1.08], [909, 1.0], [912, 1.01], [917, 1.01], [920, 0.95], [931, 0.97], [947, 0.94], [952, 0.92], [960, 0.91], [978, 0.93], [984, 0.94], [985, 0.93]]}]}, "measured": ["The measured heat capacity is 17.61 J/(K·mol of atoms), at 298 K (quoted by the CRC Handbook of Chemistry and Physics, 2000).", "Measured: Grüneisen parameter 0.52 (willemite, high-temperature limit, thermal expansion).", "Measured: density 4 g/cm³ (willemite, specific gravity of mineral).", "Measured: density 4 g/cm³ (willemite, specific gravity).", "Measured: heat capacity 123.3 J/(mol K), or 17.61 J/(K·mol of atoms) (298.15 K, evaluated compilation).", "Measured: heat capacity 123.3 J/(mol K) (298.15 K, evaluated compilation).", "Measured: linear thermal expansion coefficient 3.2 10⁻⁶/K (ceramic, 293 to 1273 K).", "Measured: linear thermal expansion coefficient 0.15 10⁻⁶/K (willemite, in the basal plane, 300 K).", "Measured: linear thermal expansion coefficient 2 10⁻⁶/K (willemite, along c, 300 K).", "Measured: linear thermal expansion coefficient 3 10⁻⁶/K (willemite).", "Measured: linear thermal expansion coefficient 3.18 10⁻⁶/K (298 to 1273 K).", "Measured: volume 12.52 Å³/atom (diffraction).", "Measured: volume 12.46 Å³/atom (diffraction)."], "ground_state": {"method": "r²SCAN", "program": "dft", "energy_above_hull_meV_per_atom": 0, "magnetic_order": "none"}, "notes_on_the_results": {"notes": ["As a check, a set that samples the zone more coarsely (one special wavevector, in a supercell of 84 atoms) gives a mean coefficient of 0.7 × 10⁻⁶/K and a mean Grüneisen parameter of 0.12, both at 300 K. Along an axis the two sets' coefficients differ by up to 0.4 × 10⁻⁶/K. Both sets were chosen by the learned potentials PET-OMAD and PET-MAD, which give 0.1 and 2.3 × 10⁻⁶/K for the mean coefficient at 300 K, on structures that the potentials relaxed and DFT didn't.", "In the coarser set of wavevectors, the Grüneisen parameters of the groups of modes differ by up to 0.06, and their mean frequencies by up to 1%.", "Modes with a negative Grüneisen parameter, which stiffen as the crystal swells, take 2.5 × 10⁻⁶/K from the mean coefficient, which is 82% of what the rest adds. In the coarser set that share is 77%. They lie at 111 cm⁻¹ on average, with 63% of their kinetic energy on Zn.", "In DFT the crystal has no imaginary mode at the wavevectors that were calculated for these numbers, near the volume that zero-point motion gives it. It is stable throughout the zone in the learned potentials PET-OMAD, PET-MAD and PET-OMat, on structures that the potentials relaxed and DFT didn't.", "A separate calculation of its harmonic spectrum, by frozen waves, found no imaginary mode at its own wavevectors."]}, "run_times": {"this_property": ["The learned potential PET-OMAD, relaxation, and quasi-harmonic phonons in supercells (42-atom unit cell): 3.9 min on 16 vCPUs (AMD EPYC).", "The learned potential PET-MAD, relaxation, and quasi-harmonic phonons in supercells (42-atom unit cell): 8.4 min on 16 vCPUs (AMD EPYC).", "The learned potential PET-OMat, relaxation, and quasi-harmonic phonons in supercells (42-atom unit cell): 4.8 min on 16 vCPUs (AMD EPYC).", "r²SCAN single point, 556 runs: from 6 s (42 atoms, 54 k-points) to 56 s (84 atoms, 18 k-points) on 16 vCPUs, summing to 5.3 h.", "Together these used 90 vCPU-hours."]}}